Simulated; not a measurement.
{"defect": "interstitial O", "place": "3.4 Å inside the electrode from interface 1", "stack": "monoclinic HfO₂(010) between Mo(110) electrodes", "series": ["Interstitial O, in a stack of monoclinic HfO₂(010) between Mo(110) electrodes, by its depth", "Interstitial O inside the electrode, for monoclinic HfO₂ between electrodes, by the electrode"], "model": "The clean cell has 243 atoms and an area of 107 Å², with sides of 10.6 and 10.2 Å. It repeats the electrode and the oxide with no vacuum, so it's a shorted capacitor with two interfaces, whose outer planes of metal are 21.0 Å apart. The electrode is 5 atomic planes of bcc Mo(110). It's strained by +2.5% and −1.0% in the plane, to fit the oxide, which has r²SCAN's lattice. The oxide has its exact formula, with no further oxygen for the electrode. From interface 1 to 2, its planes of 8 cations have 8, 16, 16, 16, 16, 16, 16 and 8 O atoms before, between and after them. The learned potential PET-MAD annealed its faces from 2200 K, with springs that kept the electrode whole and the layers from mixing. r²SCAN took the lowest of 3 such stacks, tried 14 local disturbances on it (none of the last round lowered it by over 0.06 eV), and relaxed its atoms and period. It is one model, and a real interface has many structures.", "method": "Plane-wave PAW DFT, with waves that fade out about a cutoff of 510 eV and end at 561, a shifted 2×2×1 k-mesh and 0.2 eV of Gaussian smearing, extrapolated to none. The meta-GGA r²SCAN relaxed all the atoms. The screened hybrid HSE06, the meta-GGA LAK and the GGA PBEsol are single points on its structures. Each functional's last run had a search for lower electronic states, and a free spin unless a note says otherwise. A hybrid gives the oxide the widest gap of these, and is the least suited to the metal. The learned potential PET-MAD tried it in 14 voids of this region, and relaxed 23 more starts around the best. r²SCAN relaxed 5 of the resulting forms. Before r²SCAN's lowest form was chosen, another learned potential relaxed 64 distortions of the best so far, and r²SCAN relaxed 3 of the new forms that it gave. The lattice is the clean stack's. Every formation energy includes r²SCAN's step to a 4×4×1 mesh, which is +0.08 eV. The oxide's band edges are its bulk's in the same functional, lined up by the potential at its inner atoms. The cell is neutral, so any charge on the defect comes from the electrodes, whose Fermi level sets it. Every value is for this cell's 9.4 × 10¹³ defects per cm², with no correction to a lone defect. Inside the oxide that density favours smaller charges, lowers a positive defect's levels and raises a negative one's. No value has vibrations or temperature.", "known_errors": "Against 10 measured barriers for electrons, in stacks with stoichiometric interfaces, HSE06 was 1.34 eV off on average (42% of their size), mostly too low. That failed our check, as it did no better between like cases than predicting no change. Against 8 measured barriers for electrons, in stacks with oxidised interfaces, HSE06 was 0.80 eV off on average (25% of their size), mostly too low. That failed our check, as it did no better between like cases than predicting no change. A defect's shift of the barrier had the measured sign in 9 of 9 cases in HSE06, as a median over sites, though 7 of those medians were under 0.1 eV. No formation energy or size of a shift was checked. Where this model's barriers differ from a real gate's, a defect inside the oxide can take another charge there, and its energy differs by about its charge times that. In r²SCAN, doubling the cell's area (at one k-point) lowered the formation energies of charged defects inside the oxide by 0.07 to 0.21 eV in HfO₂ (four cases, averaging 3.5% of their mean size) and by 0.4 to 0.5 eV in SiO₂ (three, 23%). It moved two in amorphous Al₂O₃ by −0.1 and +0.7 eV, the second of which had rebuilt the small cell's glass, and two at an interface by up to 0.06 eV. A harder search, from other random starts, agreed within 0.02 eV in 22 of 23 sampled cases, and lowered one O vacancy in a glass by 1.4 eV (23%). Both used only PET-MAD. Further starts from another learned potential lowered 5 of 50 cases by over 0.1 eV, by a median of 0.4 eV (19%) and up to 4.8, and the method says whether this case had those. No search annealed, so a lower form can still be missed, above all in a glass.", "conventions": "A formation energy exchanges atoms with O₂ molecules. Edges and peaks count from the Fermi level, and the near atoms' places from the defect, with z rising through the oxide from interface 1 to 2. The barrier runs from the Fermi level to the oxide's conduction edge. The bands' shift fades towards a far electrode because the two are shorted. The barrier's shift follows that of the bands back to the nearer interface, and a positive one raises the electrode's effective work function.", "formation_energy_eV": {"HSE06": -0.48, "LAK": -0.61, "r²SCAN": -0.77, "PBEsol": -0.87}, "electron_barrier_of_the_clean_interface_eV": {"HSE06": 1.49, "LAK": 1.26, "r²SCAN": 1.12, "PBEsol": 0.87}, "shift_of_that_barrier_eV": {"HSE06": 0.01, "LAK": 0.01, "r²SCAN": 0.01, "PBEsol": 0.01}, "agreement_of_the_functionals": {"formation_energy": "the same sign in all, with a spread of 0.39 eV, or 57% of its mean size", "shift_of_the_barrier": "within 0.02 eV of zero in all, with a spread of 0.00 eV"}, "relaxed_structure": {"r²SCAN": {"bonds_angstrom": {"O244": {"Mo55": 1.96, "Mo39": 1.97, "Mo43": 2.05, "Mo56": 2.16, "Mo38": 2.32}}, "broken_bonds_angstrom": {"Mo39–Mo55": 3.84}, "largest_move_of_a_host_atom_angstrom": {"within 5 Å": 0.37, "beyond": 0.08}, "near_atoms_angstrom": {"O244": [0.0, 0.0, 0.0], "Mo55": [-0.5, -1.12, 1.53], "Mo39": [1.25, 0.89, -1.23], "Mo43": [-1.76, 0.09, -1.04], "Mo56": [-0.22, 1.79, 1.2], "Mo38": [0.79, -1.93, -1.02], "Mo52": [2.37, -0.25, 1.2], "Mo44": [-1.42, 2.8, -1.03], "Mo25": [-0.4, -0.91, -3.2], "Mo47": [-2.94, 1.1, 1.23], "Mo42": [-1.95, -2.62, -0.99], "Mo69": [1.2, 0.68, 3.34], "Mo53": [2.51, 2.43, 1.15], "Mo26": [-0.23, 1.78, -3.25], "Mo46": [-3.18, -1.61, 1.17], "Mo58": [2.03, -2.93, 1.22], "Mo73": [-1.72, -0.01, 3.39]}}}, "other_minima_without_the_electronic_search": {"r²SCAN": [{"eV_higher": 0.06, "bonded_to": "six Mo"}, {"eV_higher": 0.13, "bonded_to": "six Mo"}, {"eV_higher": 0.24, "bonded_to": "six Mo"}]}, "electrons": {"HSE06": {"oxide_edges_nearest_the_defect_in_the_clean_stack_eV": {"valence": -4.2, "conduction": 1.49}, "bader_charges": {"O244": -1.3, "Mo55": 0.3, "Mo39": 0.22, "Mo43": 0.26, "Mo56": 0.26, "Mo38": 0.12}, "their_changes_from_the_clean_stack": {"Mo55": 0.26, "Mo39": 0.22, "Mo43": 0.26, "Mo56": 0.21, "Mo38": 0.12}, "spin_on_the_near_atoms_muB": 0.0, "shift_of_the_oxide's_bands_eV_by_distance_from_that_interface": {"4 Å": 0.0, "7 Å": 0.01, "10 Å": 0.01, "14 Å": 0.01, "17 Å": 0.01}}, "LAK": {"oxide_edges_nearest_the_defect_in_the_clean_stack_eV": {"valence": -3.54, "conduction": 1.26}, "bader_charges": {"O244": -1.29, "Mo55": 0.31, "Mo39": 0.21, "Mo43": 0.25, "Mo56": 0.26, "Mo38": 0.1}, "their_changes_from_the_clean_stack": {"Mo55": 0.25, "Mo39": 0.21, "Mo43": 0.26, "Mo56": 0.2, "Mo38": 0.11}, "spin_on_the_near_atoms_muB": 0.0, "shift_of_the_oxide's_bands_eV_by_distance_from_that_interface": {"4 Å": 0.0, "7 Å": 0.01, "10 Å": 0.01, "14 Å": 0.01, "17 Å": 0.01}}, "r²SCAN": {"oxide_edges_nearest_the_defect_in_the_clean_stack_eV": {"valence": -3.47, "conduction": 1.12}, "bader_charges": {"O244": -1.27, "Mo55": 0.3, "Mo39": 0.22, "Mo43": 0.25, "Mo56": 0.25, "Mo38": 0.12}, "their_changes_from_the_clean_stack": {"Mo55": 0.26, "Mo39": 0.22, "Mo43": 0.26, "Mo56": 0.2, "Mo38": 0.12}, "spin_on_the_near_atoms_muB": 0.0, "shift_of_the_oxide's_bands_eV_by_distance_from_that_interface": {"4 Å": 0.0, "7 Å": 0.01, "10 Å": 0.01, "14 Å": 0.01, "17 Å": 0.01}}, "PBEsol": {"oxide_edges_nearest_the_defect_in_the_clean_stack_eV": {"valence": -3.1, "conduction": 0.87}, "bader_charges": {"O244": -1.23, "Mo55": 0.28, "Mo39": 0.23, "Mo43": 0.25, "Mo56": 0.24, "Mo38": 0.13}, "their_changes_from_the_clean_stack": {"Mo55": 0.25, "Mo39": 0.23, "Mo43": 0.25, "Mo56": 0.2, "Mo38": 0.13}, "spin_on_the_near_atoms_muB": 0.0, "shift_of_the_oxide's_bands_eV_by_distance_from_that_interface": {"4 Å": 0.0, "7 Å": 0.01, "10 Å": 0.01, "14 Å": 0.01, "17 Å": 0.01}}}, "run_times": ["survey of an interstitial's places with the learned potential PET-MAD (244 atoms): 65 s on 16 vCPUs (Intel Xeon).", "search of the defect's forms with the learned potential PET-MAD (244 atoms): 179 s on 16 vCPUs (Intel Xeon).", "relaxation with r²SCAN, 9 runs (243 to 244 atoms): 127 to 908 s each on 16 vCPUs (AMD EPYC, Intel Xeon).", "single point with r²SCAN, 4 runs (243 to 244 atoms): 264 to 888 s each on 32 vCPUs (AMD EPYC).", "relaxations with a learned potential, and not DFT (244 atoms): 8 s on one shared H100.", "single point with HSE06, 2 runs (243 to 244 atoms): 222 to 272 s each on one H200.", "single point with LAK, 2 runs (243 to 244 atoms): 887 to 1,647 s each on 32 vCPUs (AMD EPYC).", "single point with PBEsol, 2 runs (243 to 244 atoms): 430 to 670 s each on 32 vCPUs (AMD EPYC)."]}